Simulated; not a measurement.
{"formula": "MnTe", "space_group": "P6_3/mmc", "property": "vacancy", "of": {"defect": "Mn vacancy", "charge": 0}, "method": {"name": "r²SCAN+rVV10 supercell, relaxed in a fixed cell", "program": "dft", "known_error": "In 25 pure metals the vacancy's energy was 0.3 eV from the measured one on average and up to 1.1 eV off, and five vacancies other than O's in compounds with a gap were 0.2 to 1.1 eV too low; no alloy or metallic compound was checked, and of magnetic compounds only two oxides, whose O vacancies were 0.3 and 0.9 eV too high."}, "notes": ["It is in an antiferromagnetic supercell of 72 atoms that repeats every 12.3 Å.", "In the compound the chemical potential of Mn is at most its element's, and wherever it is lower, the vacancy costs less by as much.", "This functional tends to spread holes that may really be localised, with a distortion and a deep level, and no starting structure was made to localise a single one.", "Only the neutral defect was calculated, though in a crystal with a gap a charged one may cost less.", "The values leave out spin–orbit coupling.", "The remaining notes are on the crystal's structure and ground state.", "A real form can lie above another if it is made at high pressure or temperature. DFT can also misrank two forms, as r²SCAN puts rutile above anatase, and hcp Co above bcc.", "Without a U, the gap in r²SCAN+rVV10 of a compound with moments on an open d shell can be several times too narrow.", "With spin–orbit coupling a gap in r²SCAN+rVV10 is usually too narrow, so it needn't be nearer the real one than the gap without.", "r²SCAN+rVV10 can choose the wrong magnetic order, or give one to a crystal that really has none."], "values": {"formation_energy_with_its_atom_put_in_its_element_eV": 0.86, "the_same_with_no_atom_moved_eV": 1.12, "element_as": "antiferromagnetic δ-Mn (space group Im-3m, lower in r²SCAN+rVV10 than its usual form)", "change_of_net_moment_muB": null}, "structure": {"cell": {"a": 4.108, "c": 6.576}, "sites": [["Mn", "2a", 0, 0, 0], ["Te", "2c", "1/3", "2/3", 0.25]], "relaxed_in": "r²SCAN+rVV10", "starting_structure": "a measured one from the Crystallography Open Database"}, "ground_state": {"method": "r²SCAN+rVV10", "program": "dft", "energy_above_hull_meV_per_atom": 12, "magnetic_order": "antiferromagnetic"}, "notes_on_the_results": {"notes": ["Relaxing moves the nearest atoms: 6 Te by under 0.01 Å; 2 Mn by 0.13 Å inwards.", "It has a net moment of 4.48 μB. This cell's electrons don't divide between the spins in whole numbers, as a lone defect's would, so its moment is unsure. The crystal's gap in r²SCAN+rVV10 is 0.74 eV, and the vacancy leaves 2.0 holes in the valence band or near it. Electrons or holes crowd the band of so small a cell, and an estimate of that, 0.32 eV, has been taken off the energy. Even so, the vacancy's energy can lie 0.5 eV from a lone one's.", "A learned potential (PET-OMat) gave DFT its first guess, and found no other low minimum by pushing the atoms around this vacancy. Three further starting structures for DFT had a new bond between two of the vacancy's anions, or one anion moved into the empty site. Those gave no clearly lower form.", "The remaining notes are on the crystal's structure and ground state.", "The crystal lies 12 meV per atom above another structure of this formula, one from our own calculations in space group P4/nmm."]}, "run_times": {"this_property": ["The learned potential PET-OMat, relaxations of a supercell with a vacancy (71 atoms, 1 defect position): 52 s on 16 vCPUs (AMD EPYC).", "r²SCAN+rVV10 relaxation in a fixed cell, 5 runs (2×2×2 k-mesh, spin-polarised): from 57 s (71 atoms, 4 steps) to 6.0 min (71 atoms, 16 steps) on 16 vCPUs (AMD EPYC), summing to 12 min.", "r²SCAN+rVV10 single point, 6 runs (71 atoms, spin-polarised): from 33 s to 2.0 min (both of those: 2×2×2 k-mesh) on 16 vCPUs (AMD EPYC), summing to 7.0 min.", "r²SCAN+rVV10 single point, 2 runs (4 atoms, spin-polarised): 7 s (144 k-points) and 9 s (486 k-points) on 4 vCPUs (AMD EPYC).", "Together these used 5.4 vCPU-hours.", "Its runs, timed or not, include those on the perfect crystal, but not any shared ones behind its element's energy."]}}